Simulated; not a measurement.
{"formula": "GeTe2", "space_group": "I-42d", "property": "dielectric response", "method": {"name": "r²SCAN perturbation theory for the field, and r²SCAN+rVV10 finite displacements for the vibrations, at 0 K", "program": "dft", "known_error": "In our tests against measurements, in r²SCAN, electronic permittivities of main-group and closed-shell compounds were typically 4% too high (65 crystals), and static ones under 20 were 4% off (85, mostly measured at room temperature)."}, "notes": ["In our tests on crystals that have gaps under 1.5 eV and no Pb or Bi, the electronic permittivity was up to 40% off.", "The indices and the reflectance, at normal incidence, hold well below the gap and above the vibrations, and the polarisability is by Clausius and Mossotti's relation. A single permittivity is a mean over directions, and the single index and the reflectance follow from the mean electronic permittivity. The principal indices are listed lowest first, and the birefringence is their spread.", "Tensors have x along a and y in the plane of a and b, and a Born tensor is that of the atom at its site's listed position, with a row for each direction of the field.", "The listed frequencies are harmonic, at Γ and transverse, with each degenerate set given once. Stability away from Γ wasn't calculated.", "The static permittivity is for a cell that keeps its shape, so it leaves out any part from a piezoelectric strain.", "The values leave out spin–orbit coupling.", "The remaining notes are on the crystal's structure and ground state.", "With spin–orbit coupling a gap in r²SCAN+rVV10 is usually too narrow, so it needn't be nearer the real one than the gap without."], "caution": "Some of these results are doubtful; see the notes after them.", "structure": {"cell": {"a": 6.147, "c": 10.747}, "sites": [["Ge", "4a", 0, 0, 0], ["Te", "8d", 0.2611, 0.25, 0.125]], "relaxed_in": "r²SCAN+rVV10", "starting_structure": "a calculated one from the Alexandria database"}, "values": {"static_permittivity": 14.9, "electronic_permittivity": 10.9, "ionic_permittivity": 4.04, "refractive_index": 3.3, "principal_refractive_indices": [3.256, 3.256, 3.389], "birefringence": 0.133, "reflectance_below_the_gap": 0.286, "electronic_polarisability_Å3_per_formula_unit": 18.6, "static_permittivity_tensor": [[15.4, 0, 0], [0, 15.4, 0], [0, 0, 14.1]], "electronic_permittivity_tensor": [[10.6, 0, 0], [0, 10.6, 0], [0, 0, 11.5]], "born_charges_e": [{"site": "Ge", "mean": 2.48, "tensor": [[2.46, -0.96, 0], [0.96, 2.46, 0], [0, 0, 2.52]]}, {"site": "Te", "mean": -1.24, "tensor": [[-0.55, 0, 0], [0, -1.9, -0.17], [0, -0.24, -1.26]]}], "infrared_active_frequencies_cm-1": [36, 73, 79, 200, 216, 238], "permittivity_that_each_adds": [2.3, 0.09, 0.49, 0.38, 0.63, 0.14], "other_optical_frequencies_cm-1": [66, 109, 125, 141, 217], "highest_polar_longitudinal_frequency_cm-1": 242}, "ground_state": {"method": "r²SCAN+rVV10", "program": "dft", "energy_above_hull_meV_per_atom": 25, "magnetic_order": "none"}, "notes_on_the_results": {"notes": ["The least direct gap is only 1.17 eV in r²SCAN, whose gaps are usually too narrow, so the electronic permittivity and the figures that follow from it may be too large. In our tests r²SCAN's ε∞ was 7% above measurement in GaAs, but 29% in Cu₂O, whose band edge has d states.", "Of the 4.04 that the ions add to the mean permittivity, 2.30 comes from the vibration at 36 cm⁻¹ (kinetic energy 93% Te), 0.63 from that at 216 cm⁻¹ (71% Ge and 29% Te) and 0.49 from that at 79 cm⁻¹ (81% Te and 19% Ge). The polar vibrations' mean frequency, weighted by what each adds and taken over inverse squares, is 46 cm⁻¹.", "The lowest optical vibration's kinetic energy is 93% Te, and the highest one's 74% Ge and 26% Te.", "The remaining notes are on the crystal's structure and ground state.", "In r²SCAN+rVV10, a gap as narrow as this crystal's is often half the real one, or less."]}, "run_times": {"this_property": ["r²SCAN+rVV10 finite-difference Γ-point phonons with their ground state (6 atoms, 5×5×5 k-mesh): 19 s on 16 vCPUs (AMD EPYC).", "r²SCAN DFPT permittivity and Born charges with their ground state (6 atoms, 5×5×5 k-mesh, further k-points of its own for the field's response): 25 s on 16 vCPUs (AMD EPYC).", "Together these used 12 vCPU-minutes."]}}